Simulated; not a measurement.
{"formula": "Sc4TeSe3", "space_group": "Pmmm", "property": "Bader charges", "method": {"name": "r²SCAN, with Bader's analysis of the density", "program": "our DFT code", "known_error": "In our tests on over 100 crystals, our DFT code's and VASP's mean charges of an element differed by 0.01 e in the median, and by about 0.3 e at most, in perchlorates, where our DFT code's match a calculation with all the electrons."}, "notes": ["Sites are numbered by element in the order of the structure's list, and are given only where an element's atoms differ by 0.05 e or more.", "A Bader charge is not an oxidation state: in a salt it's usually smaller, and in an alloy it also counts how the atoms share the space.", "Our own script averages the atoms' charges, and gives any maximum of the density on a bond between two like atoms of a non-metal or metalloid to those atoms.", "Electrons between the atoms, as in an electride, count as an atom's unless the density has a maximum there.", "The values leave out spin–orbit coupling."], "structure": {"cell": {"a": 3.934, "b": 5.59, "c": 7.893}, "sites": [["Sc", "1a", 0, 0, 0], ["Sc", "1c", 0, 0, 0.5], ["Sc", "2t", 0.5, 0.5, 0.277], ["Te", "1e", 0, 0.5, 0], ["Se", "1g", 0, 0.5, 0.5], ["Se", "2s", 0.5, 0, 0.2516]], "relaxed_in": "r²SCAN", "starting_structure": "a calculated one from the Alexandria database"}, "values": {"mean_charges_e": {"Sc": 1.55, "Te": -1.43, "Se": -1.59}, "charges_of_unlike_sites_e": {"Se1": -1.67, "Se2": -1.56}, "mean_basin_volumes_Å3": {"Sc": 11.9, "Te": 35.6, "Se": 30.1}}, "ground_state": {"method": "r²SCAN", "program": "our DFT code", "energy_above_hull_meV_per_atom": 82, "magnetic_order": "none"}, "run_times": {"this_property": ["Our DFT code, r²SCAN single point with Bader charges (8 atoms, 500 k-points): 26 s on 4 vCPUs (AMD EPYC)."]}}